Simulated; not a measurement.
{"material": "amorphous Sb₄₅Ge₁₉S₃₆", "nominal_atomic_percent": {"Ge": 19.0, "S": 36.0, "Sb": 45.0}, "how_its_cells_were_made": "A learned potential (a NEP) cooled 6 melts of about 100 atoms (starting temperature 1200 K) at 0.7 K/ps, under 0.3 GPa, and another, PET-MAD, annealed them. VASP, in r²SCAN+rVV10 without spin, then relaxed each glass's atoms and volume at 0 K. The melts were cooled under a load, which was chosen to bring six trial glasses near their measured densities. So fast a quench leaves more disorder than a real glass has, and the composition may really crystallise or unmix.", "cell": "Number 4 of 6. One cell's values scatter about the glass's.", "atoms_in_the_cell": {"Ge": 19, "S": 37, "Sb": 46}, "structure": {"method": "A learned potential's quench, last relaxed in r²SCAN+rVV10 by our DFT code.", "cubic_cell_side_angstrom": 14.263, "positions_angstrom": {"Ge": [[14.1, 13.13, 11.44], [8.48, 7.66, 0.5], [9.66, 2.71, 0.92], [7.23, 2.34, 0.67], [3.24, 9.45, 3.27], [13.55, 9.41, 4.67], [13.84, 4.03, 4.28], [8.37, 13.31, 1.45], [4.49, 1.54, 6.23], [6.61, 0.83, 11.97], [12.05, 1.13, 13.2], [13.92, 11.78, 4.17], [0.71, 2.37, 11.92], [7.95, 4.83, 3.03], [2.86, 10.05, 0.88], [0.6, 9.17, 0.3], [1.16, 0.2, 5.83], [8.91, 10.01, 1.07], [3.34, 4.12, 3.98]], "S": [[6.11, 2.74, 13.04], [0.81, 12.26, 6.06], [0.14, 0.81, 10.38], [13.82, 4.14, 11.05], [6.59, 0.57, 1.83], [14.17, 1.85, 13.92], [6.34, 4.2, 1.66], [7.2, 5.0, 5.12], [13.01, 10.2, 1.1], [13.74, 6.25, 7.76], [8.7, 0.39, 12.54], [4.28, 2.04, 4.09], [11.51, 3.57, 8.67], [2.8, 8.9, 7.54], [9.19, 0.83, 7.32], [6.25, 0.92, 9.78], [1.55, 4.0, 5.41], [9.66, 3.39, 3.09], [1.82, 12.32, 12.2], [2.77, 0.63, 7.35], [5.99, 14.15, 6.16], [9.87, 12.72, 9.94], [11.36, 11.72, 6.79], [13.57, 1.19, 6.63], [5.22, 13.48, 12.67], [2.41, 5.24, 8.99], [13.47, 11.77, 9.77], [11.03, 0.98, 1.1], [6.42, 9.06, 7.21], [2.83, 2.67, 12.2], [12.44, 6.91, 13.77], [5.12, 3.39, 7.23], [6.91, 11.15, 1.44], [10.63, 4.28, 13.94], [5.5, 4.72, 10.52], [8.81, 6.84, 2.58], [12.63, 13.09, 13.06]], "Sb": [[3.26, 6.36, 0.76], [1.83, 5.93, 12.5], [3.49, 13.67, 10.88], [0.25, 4.03, 8.59], [4.96, 6.08, 5.18], [0.85, 7.12, 2.05], [14.07, 8.03, 12.3], [12.69, 1.56, 4.36], [7.44, 7.58, 11.04], [2.58, 3.64, 1.43], [5.38, 7.9, 2.92], [8.91, 13.07, 4.18], [10.12, 10.2, 3.47], [11.55, 12.7, 3.04], [9.2, 4.36, 11.89], [4.03, 11.94, 3.97], [14.1, 4.5, 1.61], [4.51, 10.62, 7.05], [10.11, 10.62, 13.02], [0.6, 12.94, 1.91], [7.87, 1.27, 5.28], [3.79, 3.26, 9.48], [10.36, 7.73, 12.74], [7.6, 10.44, 11.42], [9.03, 6.32, 8.24], [6.59, 10.46, 3.85], [10.0, 1.77, 10.85], [3.38, 8.05, 11.37], [9.89, 8.29, 6.24], [10.34, 4.31, 6.61], [9.77, 10.3, 9.58], [3.37, 12.64, 1.24], [11.13, 5.65, 10.13], [8.43, 10.63, 7.04], [2.01, 9.97, 9.68], [4.84, 9.58, 13.33], [1.11, 1.06, 3.31], [4.61, 11.18, 9.88], [6.16, 6.99, 13.57], [12.52, 5.97, 5.66], [12.17, 8.42, 2.59], [11.84, 13.31, 8.66], [1.54, 7.94, 4.7], [12.4, 9.48, 7.14], [5.19, 6.9, 9.4], [8.01, 2.41, 8.81]]}}, "density": {"method": "The volume that VASP's r²SCAN+rVV10 gave after the learned potential's quench.", "known_error": "It was about 4% under the measured density in 32 chalcogenide glasses and films.", "g_per_cm3": 4.67}, "thermal_conductivity": {"method": "Calculated by the harmonic theory of Allen and Feldman, in r²SCAN+rVV10 without spin, by our plane-wave PAW DFT code. That relaxed the cell's atoms again at its volume, to 0.003 eV/Å, and found its force constants by perturbation theory, at 300 eV and Γ. They were interpolated to 4×4×4 wavevectors, with the long-ranged forces of the Born charges. A mode's diffusivity sums its couplings to the others by the heat flux, and we gave that sum's delta function a Gaussian's standard deviation of 0.45 meV, which is four spacings of the lower half of the modes. The modes have Bose–Einstein statistics, and the structure is frozen at every temperature. Anharmonicity, the long free paths of sound waves, any electrons' heat and a film's interfaces are left out.", "known_error": "It usually reads low, and it failed its check on changes. For about 35 chalcogenide glasses and films at room temperature, it gave a median of about 0.75 of the measured value, and 0.6 to 1.15 for eight in ten. Most bulk selenides read about 0.7, as did Ge₂Sb₂Te₅, the best-measured film, while one laboratory's films and two Te-rich glasses mostly read high. It followed the changes among bulk Ge–Ga–Se glasses, but among like tellurides it did worse than assuming none. Other temperatures are unchecked, and many such glasses soften or crystallise below 600 K.", "at_300_k_w_per_m_k": 0.159, "along_x_y_and_z_at_300_k_w_per_m_k": [0.189, 0.144, 0.144], "by_temperature_w_per_m_k": {"100 K": 0.141, "150 K": 0.151, "200 K": 0.156, "250 K": 0.158, "300 K": 0.159, "400 K": 0.161, "500 K": 0.161, "600 K": 0.162}}, "dielectric_response": {"method": "Perturbation theory in r²SCAN+rVV10 by our DFT code, on one shifted k-point, with the ions' part from the harmonic modes at Γ. One soft mode can dominate that part in a cell.", "known_error": "These weren't checked against measurements, and defect levels in a quenched cell's gap can inflate them. In 99 chalcogenide cells the electronic constant was a median 6% above that of a method in VASP, and the static one 9%. In this cell, the program warned that the k-points may be too few for this response.", "electronic_dielectric_constant": 13.5, "static_dielectric_constant": 19.7, "mean_born_charges_e": {"Ge": 1.97, "S": -2.13, "Sb": 0.9}}, "run_times": ["r²SCAN+rVV10 relaxation, perturbation theory with a field and Allen–Feldman sums in our DFT code (102 atoms): 905 s on 16 vCPUs (AMD EPYC)."]}